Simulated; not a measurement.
{"formula": "Ru2MnGe", "space_group": "Fm-3m", "property": "relaxed structure and ground state", "method": {"name": "BLYP", "program": "dft", "in_general": "The crystal is relaxed with density functional theory in a plane-wave PAW code, using BLYP, a GGA functional, with spin. DFT starts from a learned potential's guess (PET-MAD or PET-OMat) where that lies near the starting structure, and from the starting structure too where the guess goes far. A few collinear magnetic orders are tried wherever a moment survives, and the relaxation keeps the starting symmetry unless such an order lowers it. All this is at 0 K, for perfectly ordered crystals, without zero-point energy, spin–orbit coupling, a Hubbard U or long-range dispersion forces."}, "caution": "Some of these results are doubtful; see the notes after them.", "values": {"volume_Å3_per_atom": 14.17, "density_g_per_cm3": 9.66, "formation_energy_eV_per_atom": -0.131, "band_gap_eV": 0.0, "magnetic_order": "antiferromagnetic", "net_spin_moment_μB_per_formula_unit": 0.0, "largest_atomic_spin_moment_μB": 3.07}, "structure": {"cell": {"a": 6.098}, "sites": [["Ru", "8c", 0.25, 0.25, 0.25], ["Mn", "4a", 0, 0, 0], ["Ge", "4b", 0.5, 0.5, 0.5]], "relaxed_in": "BLYP", "starting_structure": "a calculated one from the Materials Cloud three-dimensional crystals database, as copied in the data set Massive Atomic Diversity", "before_relaxation": {"space_group": "Fm-3m", "cell": {"a": 5.924}, "sites": [["Ru", "8c", 0.25, 0.25, 0.25], ["Mn", "4a", 0, 0, 0], ["Ge", "4b", 0.5, 0.5, 0.5]]}}, "notes_on_the_results": {"notes": ["Relaxed Ru₂MnGe: space group Fm-3m, 4 atoms in the primitive cell, 14.17 Å³ per atom, 9.66 g/cm³", "Neighbours: Ru has 4 Ge at 2.64 Å, 4 Mn at 2.64 Å and 6 Ru at 3.05 Å. Mn has 8 Ru at 2.64 Å and 6 Ge at 3.05 Å. Ge has 8 Ru at 2.64 Å and 6 Mn at 3.05 Å.", "Formation energy: −0.131 eV per atom, from hcp Ru (space group P6_3/mmc), α-Mn (space group I-43m, taken as ferrimagnetic, unlike the real metal) and Ge (space group Fd-3m).", "Magnetism: antiferromagnetic, with no net moment. Spins are opposed in half of the Mn–Mn pairs at 4.31 Å and in all at 6.10 Å. The spins form alternating (111) layers, 3.5 Å apart. The moments within atomic spheres, whose radii are about 0.4 of each atom's shortest bond and so grow with it, are Ru ±0.08, Mn ±3.07 μB.", "This is the lowest state found from five collinear starts. On the structure relaxed from parallel spins, rougher runs with fewer k-points give the states these energies in meV per Mn, by the share of Mn–Mn pairs that are opposed: this order (half at 4.31 Å and all at 6.10 Å), −39; parallel, 0; 2/3 at 4.31 Å and none at 6.10 Å, +42; 2/3 at 4.31 Å and 1/3 at 6.10 Å, +59. With each relaxed and with the full k-points, this state lies 34 meV per Mn below parallel spins. The list leaves out the state without moments, which lies at +1137.", "This order shifts atoms by up to 0.01 Å, which is averaged out in the structure above.", "Band gap (BLYP): none, so it is a metal. The density of states at the Fermi level, averaged over about 0.1 eV, is 0.67 per eV per atom."]}, "run_times": {"this_calculation": ["BLYP single point, 8 runs: from 3 s (4 atoms, 6×6×6 k-mesh, spin-polarised) to 13 s (16 atoms, 128 k-points, spin-polarised, light settings) on 4 vCPUs (AMD EPYC), summing to 50 s.", "BLYP relaxation, 2 runs (4 atoms, spin-polarised): 8 s (9×9×9 k-mesh, 5 steps) and 16 s (16×16×16 k-mesh, 4 steps) on 4 vCPUs (AMD EPYC).", "BLYP relaxation (8 atoms, 392 k-points, spin-polarised, 5 steps): 9 s on 16 vCPUs (AMD EPYC).", "BLYP single point with band energies (8 atoms, 864 k-points, bands at 213 k-points, spin-polarised): 8 s on 16 vCPUs (AMD EPYC).", "Together these used 9.5 vCPU-minutes."]}}